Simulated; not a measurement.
{"formula": "Ca3ZrPd4", "space_group": "P4/mmm", "property": "orbital make-up of the electronic states", "method": {"name": "r²SCAN, with Löwdin's projections of the states", "program": "our DFT code", "known_error": "In our tests on 61 crystals, our DFT code and VASP agreed within 0.05 eV on a centre and 1 point on a share nine times in ten, but another choice of orbitals often changes a share by 10 to 60% of itself, and typically moves a centre by 0.1 eV, or by 0.3 for an early metal's d and 0.7 for a metal's p."}, "notes": ["Our DFT code projects the states on free atoms' orbitals, made orthogonal by Löwdin's method, and our own script averages over energy, so counts and shares are approximate.", "A shell's centre is the mean energy of the middle 80% of its filled states, over all its element's atoms, and its marks are the means around their 10% and 90% points. Its count includes its share of the bonds, so a formally empty shell has one too.", "Energies are from the Fermi level, and states are counted down to −12 eV, or −17 for Zr 4d. A shell may have gaps between its marks, so its centre is a mean and needn't be a level. Weight in a distant band can pull a mark far out, and the centre too.", "Densities of states are of both spins, and are converged to about 5%, except beside narrow peaks and in dips. Those at the Fermi level are averaged over about 0.1 eV, so beside a steep edge they take in its tail.", "The rest of the states lies in shells that aren't named, such as most elements' outer s, or in no orbital, as between the atoms. Most metals' empty p shells aren't projected on, so their neighbours' counts and shares take in part of that weight.", "The empty d shell of Ca is projected on for the shares, and not for the counts.", "The d shell of Ca is wide enough to take in part of the neighbours' states, so its weight at the Fermi level can be too high."], "structure": {"cell": {"a": 3.426, "c": 14.313}, "sites": [["Ca", "1a", 0, 0, 0], ["Ca", "2g", 0, 0, 0.2514], ["Zr", "1b", 0, 0, 0.5], ["Pd", "2h", 0.5, 0.5, 0.126], ["Pd", "2h", 0.5, 0.5, 0.3992]], "relaxed_in": "r²SCAN", "starting_structure": "a calculated one from the Alexandria database"}, "values": {"filled_shells": {"Zr 4d": {"electrons_per_atom": 3.0, "centre_eV": -2.6, "lower_mark_eV": -4.6, "upper_mark_eV": -0.2}, "Pd 4d": {"electrons_per_atom": 9.5, "centre_eV": -3.01, "lower_mark_eV": -4.1, "upper_mark_eV": -2.1}}, "states_at_the_fermi_level_per_eV_per_atom": 0.44, "mean_states_per_eV_per_atom_in_ranges_from_the_fermi_level": {"−1.5 to 0 eV": 0.44, "−0.3 to 0 eV": 0.62, "0 to 0.3 eV": 0.35, "0 to 1.5 eV": 0.63}, "shares_at_the_fermi_level_percent": {"Zr 4d": 29, "Ca 3d": 23, "Pd 4d": 17, "the rest": 31}, "states_at_the_fermi_level_per_eV_per_atom_of_its_element": {"Ca 3d": 0.27, "Zr 4d": 1.02, "Pd 4d": 0.15}}, "ground_state": {"method": "r²SCAN", "program": "our DFT code", "energy_above_hull_meV_per_atom": 12, "magnetic_order": "none"}, "notes_on_the_results": {"notes": ["Within 1.5 eV of the Fermi level the density of states, per eV and atom and averaged over about 0.1 eV, is highest (1.03) at +0.85 eV. It stays above half of that from +0.58 to +1.48 eV. Within 1.5 eV of the Fermi level it is lowest (0.25) at −0.50 eV."]}, "run_times": {"this_property": ["Our DFT code, r²SCAN single point with density of states, 2 runs (8 atoms, 300 k-points, 1,805-point k-mesh for the density of states): 13 to 14 s each on 16 vCPUs (AMD EPYC).", "Of these, the runs added for the analysis of the shells (methods run: r²SCAN) used 3.7 vCPU-minutes.", "Of these, the runs added for the analysis of the Fermi level (methods run: r²SCAN) used 3.5 vCPU-minutes.", "A calculation may also rest on runs that weren't added for it."]}}